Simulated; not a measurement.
{"formula": "Ag7Au3Sb", "space_group": "P3m1", "property": "Bader charges", "method": {"name": "r²SCAN, with Bader's analysis of the density", "program": "our DFT code", "known_error": "In our tests on over 100 crystals, our DFT code's and VASP's mean charges of an element differed by 0.01 e in the median, and by about 0.3 e at most, in perchlorates, where our DFT code's match a calculation with all the electrons."}, "notes": ["A Bader charge is not an oxidation state: in a salt it's usually smaller, and in an alloy it also counts how the atoms share the space.", "Our own script averages the atoms' charges, and gives any maximum of the density on a bond between two like atoms of a non-metal or metalloid to those atoms.", "Electrons between the atoms, as in an electride, count as an atom's unless the density has a maximum there.", "The values leave out spin–orbit coupling."], "structure": {"cell": {"a": 5.802, "c": 7.175}, "sites": [["Ag", "1a", 0, 0, 0], ["Ag", "3d", 0.5038, 0.4962, 0.007], ["Ag", "3d", 0.8323, 0.1677, 0.6661], ["Au", "3d", 0.1641, 0.8359, 0.3264], ["Sb", "1b", "1/3", "2/3", 0.6505]], "relaxed_in": "r²SCAN", "starting_structure": "a calculated one from the Alexandria database"}, "values": {"mean_charges_e": {"Ag": 0.06, "Au": -0.23, "Sb": 0.26}, "mean_basin_volumes_Å3": {"Ag": 17.8, "Au": 21.5, "Sb": 20.3}}, "ground_state": {"method": "r²SCAN", "program": "our DFT code", "energy_above_hull_meV_per_atom": 117, "magnetic_order": "none"}, "run_times": {"this_property": ["Our DFT code, r²SCAN single point with Bader charges (11 atoms, 525 k-points): 95 s on 4 vCPUs (Intel Xeon)."]}}